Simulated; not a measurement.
{"formula": "Ni2GeO4", "space_group": "Fd-3m", "property": "Bader charges", "method": {"name": "r²SCAN+U (U = 2.4 eV on Ni), with Bader's analysis of the density", "program": "our DFT code", "known_error": "In our tests on over 100 crystals, our DFT code's and VASP's mean charges of an element differed by 0.01 e in the median, and by about 0.3 e at most, in perchlorates, where our DFT code's match a calculation with all the electrons."}, "notes": ["A Bader charge is not an oxidation state: in a salt it's usually smaller, and in an alloy it also counts how the atoms share the space.", "Our own script averages the atoms' charges, and gives any maximum of the density on a bond between two like atoms of a non-metal or metalloid to those atoms.", "The remaining notes are on the crystal's structure and ground state.", "In our tests on oxides of divalent Mn or Ni, the gap in r²SCAN with a U was mostly too narrow, by up to 1.8 eV.", "r²SCAN+U can choose the wrong magnetic order, or give one to a crystal that really has none."], "caution": "The crystal's structure or ground state is in some doubt; see the notes after the results.", "values": {"mean_charges_e": {"Ni": 1.35, "Ge": 2.43, "O": -1.29}, "mean_basin_volumes_Å3": {"Ni": 8.3, "Ge": 7.9, "O": 11.4}}, "structure": {"origin_choice": 2, "cell": {"a": 8.239}, "sites": [["Ni", "16c", 0, 0, 0], ["Ge", "8b", 0.375, 0.375, 0.375], ["O", "32e", 0.2503, 0.2503, 0.2503]], "relaxed_in": "r²SCAN+U (U = 2.4 eV on Ni)", "starting_structure": "a calculated one from the Materials Project"}, "ground_state": {"method": "r²SCAN+U", "program": "our DFT code", "energy_above_hull_meV_per_atom": 0, "magnetic_order": "antiferromagnetic"}, "notes_on_the_results": {"notes": ["The remaining notes are on the crystal's structure and ground state.", "Learned potentials relaxed some other structures of this formula and put them higher, and DFT didn't calculate them, so one may still be lower."]}, "run_times": {"this_property": ["Our DFT code, r²SCAN+U single point with Bader charges (28 atoms, 216 k-points, spin-polarised): 1.8 min on 16 vCPUs (AMD EPYC)."]}}